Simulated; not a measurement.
{"film": "amorphous In–Ga–Zn oxide (In:Ga:Zn = 5:1:6)", "defect": "one added H", "method": "Plane-wave PAW DFT in VASP 6.6.1, with the potentials In_d, Ga_d_GW, Zn, O and H, at 450 eV, in a periodic amorphous cell of about 72 metal atoms, made self-consistent at the one k-point (¼, ¼, ¼). Each run begins with a rough one in PBEsol, which in a charged cell gives a BRMIX warning, as it starts from neutral atoms. Every run is a single point at a structure that r²SCAN relaxed in our DFT code, in a cell that a learned potential had quenched. A defect's structure is a minimum from a search about one site. It needn't be the lowest there, nor its charge the stable one. The cell has one defect for about 100 O, and a uniform background cancels any charge. Its O are matched to the perfect film's by the least movement, which also names any vacant site, and a distance from the defect is from the nearest of that site and its H. r²SCAN and LAK are meta-GGAs, and HSE06 is a screened hybrid. A shift is a core electron's binding energy, as XPS sees it, less its element's mean in the perfect cell. An initial-state shift has no hole, and is that of the depth of r²SCAN's 1s level, for the metals too. A shift with the hole comes from the cost in total energy of taking an electron from one atom's O 1s, In 3d, Ga 2p or Zn 2p shell and out of the cell, while the valence electrons relax, without spin, and the atoms and the other core electrons are held. That cost less the 1s level's depth is set against its mean over eight O, or two atoms of that metal, drawn at random from the perfect cell, and the difference is added to the initial-state shift. A defect's cell is aligned with the perfect one on the levels of the half of the atoms that lie furthest from the defect. The atoms described are any hydroxyl's O, the nearest metal to any H on metal and, where electrons are trapped, the nearby metal or pair of metals whose spheres gain most s electrons in r²SCAN. Beside an H, those must also match the metals that hold the electrons in our DFT code. If that leaves no O or no metal, the most changed one is added, which is that within 4 Å whose 1s level the defect moves most, up or down. In, Ga and Zn count as bonded to O within 2.65, 2.35 and 2.5 Å, and to H within 2.45, 2.2 and 2.25, and H to O within 1.3.", "film's_making": "The film is modelled by 7 cubic, periodic and stoichiometric cells of 162 atoms, with no surface and no hydrogen of their own. A learned potential cooled each from a melt, at 10 K/ps from 1,900 to 700 K, at no pressure. 1 more of this film's cells was dropped for beginning to crystallise. r²SCAN relaxed the cells to zero pressure, though a cube keeps a shear stress of about 1 GPa, and aged them: it put a vacancy (neutral, and +2) or a proton at each O, or a hydride beside each metal atom, relaxed, undid that and relaxed again, and kept any form that was over 0.04 eV lower with no O–O or metal–metal bond. A wider search can still find lower ones. A sputtered or ALD film isn't made so, and its structure may differ.", "known_errors": "An initial-state shift can have the wrong sign beside a defect: in our first 450 or so defects, r²SCAN's hole added 0.4 to 1.0 eV at a hydroxyl, and took 0.3 to 1.0 eV from a metal with trapped electrons, 0.2 ± 0.1 from a hydride's metal and 0.1 ± 0.2 from an O beside a vacancy. Beside a charged defect that was alone, with no free carriers, the shifts would be roughly 0.2 eV higher for each positive charge and lower for each negative one, which can be 100% of them, and that isn't added. The few drawn atoms leave the zero of the shifts with a hole unsure by about 0.04 eV, or 8% of a shift of 0.5 eV. In five defects' cells, a cutoff of 600 eV or four k-points moved r²SCAN's shifts by at most 0.01 eV, or 2% of their mean size. Between gases, such shifts were within about 5% of those of PySCF with all electrons, though each metal had only two or three gases. No larger cell was tried, and no second code has repeated a film.", "lab_check": "Against hydroxyls' measured O 1s shifts in eight crystalline hydroxides and oxyhydroxides, r²SCAN's were 14% (0.16 eV) off on average, mostly too small, which passes our bar of 25%. LAK's and HSE06's were 12% off. In amorphous InGaZnO₄, ZnGa₂O₄ and ZnAl₂O₄, seven separations of O 1s from a metal's line, less the same in that metal's own oxide, were 92% (0.23 eV) off in r²SCAN, which misses that bar, though the sources themselves scatter by 0.1 to 0.3 eV. The shifts of metal–metal bonds in GaSe and InSe had the right sign and were 33% too small, but are too few for a test. No shift at a vacancy or a hydride was checked.", "series": "XPS shifts: added H atoms in amorphous In–Ga–Zn oxide (In:Ga:Zn = 5:1:6)", "cell": {"name": "cell 5, site 148, from a later search", "atoms_with_no_defect": "In30 Ga6 Zn36 O90", "side_Å": 12.78, "film's_density_g/cm³": 6.14}, "charge": "+1", "hydrogen_is": "a hydroxyl", "atoms_within_4_Å_of_the_defect_or_described_below,_by_their_numbers_in_this_cell,_xyz_in_Å": "H 162: 0.00 0.00 0.00; O 111: -0.99 0.12 -0.15; O 132: 1.52 -0.28 0.41; Zn 70: -1.83 -1.07 1.20; Zn 63: -1.32 -0.85 -1.87; O 135: 0.48 -0.35 -2.52; In 19: -1.14 2.32 -0.19; Ga 34: 1.37 -1.13 2.06; O 148: 0.61 2.59 1.01; In 22: 2.20 -1.55 -1.15; O 143: -0.35 -1.89 2.22; In 26: 2.45 1.61 0.53; O 107: -0.17 2.69 -1.95; O 102: 1.28 -3.20 0.07; O 122: 1.39 0.16 3.34; O 152: 2.57 2.13 -1.50; O 98: -2.77 -0.01 2.46; O 79: -1.51 -2.80 -2.10; O 159: -3.21 -2.09 0.28; Zn 38: 0.92 2.07 3.12; O 101: -3.17 2.00 -1.10; In 1: 0.27 1.50 -3.61", "atoms": [{"line": "O 1s of atom 111", "is": "a hydroxyl's O", "neighbours_(and_how_many_O_each_metal_has)": "Zn at 1.98 Å (4 O), Zn at 2.00 Å (4 O), In at 2.20 Å (5 O); H at 1.007 Å", "from_the_defect_Å": 1.01, "in_the_perfect_film": "Zn at 1.86 Å (4 O), Zn at 1.88 Å (4 O), In at 2.03 Å (4 O)", "moved_from_there_Å": 0.61, "initial-state_shift_in_r²SCAN_eV": 1.3, "of_which_the_change_from_the_perfect_film_eV": 1.73, "shift_with_the_hole_eV": {"r²SCAN": 2.03, "LAK": 2.16, "HSE06": 2.06}}, {"line": "Zn 2p of atom 70", "is": "the most changed metal within 4 Å", "neighbours": "O at 1.90, 1.96, 1.98 and 1.98 Å; nearest metal In at 3.06 Å", "from_the_defect_Å": 2.43, "in_the_perfect_film": "O at 1.86, 1.92, 1.94 and 1.98 Å; nearest metal Zn at 3.06 Å", "moved_from_there_Å": 0.18, "initial-state_shift_in_r²SCAN_eV": 0.34, "of_which_the_change_from_the_perfect_film_eV": 0.85, "shift_with_the_hole_eV": {"r²SCAN": 0.29, "LAK": 0.29, "HSE06": 0.34}}], "other_atoms_within_4_Å": {"columns": "the atom (and its neighbours), its distance from the defect in Å, its initial-state shift in r²SCAN, and the change in that from the perfect film, in eV", "rows": ["O 132 (In2Ga) 1.60 0.72 0.43", "Zn 63 (4 O) 2.44 0.57 0.62", "O 135 (In3Zn) 2.59 0.25 0.06", "In 19 (5 O, was 4 O) 2.59 0.20 0.28", "Ga 34 (4 O) 2.71 0.15 0.18", "O 148 (In2Zn2) 2.85 0.01 -0.22", "In 22 (6 O) 2.92 0.31 0.12", "O 143 (InGaZn2) 2.94 1.17 0.20", "In 26 (5 O) 2.98 0.16 -0.04", "O 107 (In2Ga, was In3) 3.32 -0.29 0.23", "O 102 (In2Zn2) 3.45 -0.06 0.05", "O 122 (InGaZn, was InGaZn2) 3.62 -0.09 -0.10", "O 152 (InGa2) 3.66 0.48 -0.40", "O 98 (In2Zn) 3.71 0.04 0.10", "O 79 (InZn3) 3.81 0.24 0.11", "O 159 (InZn3, was InZn2) 3.84 0.39 0.93", "Zn 38 (5 O) 3.85 -0.22 -0.25", "O 101 (In3, was In2Zn) 3.91 -0.05 0.29", "In 1 (5 O) 3.92 0.20 0.22"]}, "initial-state_shifts_in_r²SCAN_of_the_cell's_89_O_other_than_a_hydroxyl's": {"mean_change_from_the_perfect_film_of_the_12_within_4_Å_eV": 0.14, "greatest_eV": {"here": 1.17, "at_the_same_sites_in_the_perfect_film": 0.97}, "number_over_+0.8_eV": {"here": 1, "at_the_same_sites_in_the_perfect_film": 3}}, "rough_addition_to_the_shifts_beside_the_defect_if_it_were_alone,_with_no_background_or_free_carriers,_as_a_point_charge_in_the_film's_calculated_static_permittivity_eV": 0.19, "mean_seconds_for_one_hole_on_16_vCPUs,_with_the_last_two_starting_from_r²SCAN's_orbitals": {"the start in PBEsol": 254, "r²SCAN": 419, "LAK": 500, "HSE06": 2518}, "run_times": ["r²SCAN ground state, with core levels and field gradients, in VASP, 2 runs (162 to 163 atoms): 504 to 535 s each on 16 vCPUs (Intel Xeon).", "single points with a core hole in r²SCAN, then LAK, then HSE06, in VASP, 2 runs (163 atoms): 3,510 to 3,877 s each on 16 vCPUs (AMD EPYC, Intel Xeon).", "LAK ground state, with core levels and field gradients, in VASP (163 atoms): 1,189 s on 16 vCPUs (AMD EPYC).", "HSE06 ground state, with core levels and field gradients, in VASP (163 atoms): 2,558 s on 16 vCPUs (AMD EPYC)."]}